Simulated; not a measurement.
{"formula": "Tl2USnTe4", "space_group": "P2/m", "property": "orbital make-up of the electronic states", "method": {"name": "r²SCAN+rVV10, with Löwdin's projections of the states", "program": "our DFT code", "known_error": "In our tests on 61 crystals, our DFT code and VASP agreed within 0.05 eV on a centre and 1 point on a share nine times in ten, but another choice of orbitals often changes a share by 10 to 60% of itself, and typically moves a centre by 0.1 eV, or by 0.3 for an early metal's d and 0.7 for a metal's p."}, "notes": ["Our DFT code projects the states on free atoms' orbitals, made orthogonal by Löwdin's method, and our own script averages over energy, so counts and shares are approximate.", "A shell's centre is the mean energy of the middle 80% of its filled states, over all its element's atoms, and its marks are the means around their 10% and 90% points. Its count includes its share of the bonds, so a formally empty shell has one too.", "In reality the 5f states of U are much changed by spin–orbit coupling and by correlation, which are left out, so their figures are only a rough guide.", "The shares of the highest filled and the lowest empty state are means over any states that are degenerate with them. Those within 0.3 eV can differ, since a flatter band nearby can outweigh that state.", "The rest of the states lies in shells that aren't named, such as most elements' outer s, or in no orbital, as between the atoms. Most metals' empty p shells aren't projected on, so their neighbours' counts and shares take in part of that weight.", "The d shell of U is wide enough to take in part of the neighbours' states, so its weight in the filled states can be too high.", "These states are calculated without spin–orbit coupling, which would split Sn 5p, Te 5p and Tl 6p, and could mix or swap the make-up of the band edges.", "The remaining notes are on the crystal's structure and ground state.", "A partly filled 5f shell has several states in r²SCAN, and a calculation can end in one that is up to 0.1 eV per atom above the lowest, with another gap and another ranking of the magnetic orders.", "The ground state's moments on uranium are the spins alone, without the orbital moments that spin–orbit coupling brings. The real moments on uranium, and their order, may be quite different, or they may vanish.", "The ground state leaves out spin–orbit coupling, which may narrow or close its gap.", "r²SCAN+rVV10 can choose the wrong magnetic order, or give one to a crystal that really has none."], "caution": "The crystal's structure or ground state is in some doubt; see the notes after the results.", "values": {"filled_shells": {"Tl 6s": {"electrons_per_atom": 1.9, "centre_eV": -5.07, "lower_mark_eV": -6.3, "upper_mark_eV": -1.3}, "Tl 6p": {"electrons_per_atom": 1.1, "centre_eV": null, "lower_mark_eV": null, "upper_mark_eV": -1.3}, "U 6d": {"electrons_per_atom": 2.4, "centre_eV": null, "lower_mark_eV": null, "upper_mark_eV": -0.9}, "U 5f": {"electrons_per_atom": 2.9, "centre_eV": -0.91, "lower_mark_eV": -2.0, "upper_mark_eV": -0.4}, "Sn 5s": {"electrons_per_atom": 1.9, "centre_eV": -5.77, "lower_mark_eV": -8.9, "upper_mark_eV": -0.6}, "Sn 5p": {"electrons_per_atom": 1.9, "centre_eV": null, "lower_mark_eV": null, "upper_mark_eV": -1.8}, "Te 5s": {"electrons_per_atom": 1.7, "centre_eV": -10.95, "lower_mark_eV": -11.7, "upper_mark_eV": -8.6}, "Te 5p": {"electrons_per_atom": 4.3, "centre_eV": -2.36, "lower_mark_eV": -4.7, "upper_mark_eV": -1.0}}, "shares_within_0.3_eV_of_the_valence_band_top_percent": {"Te 5p": 40, "U 5f": 33, "Sn 5s": 10, "U 6d": 6, "Tl 6s": 5, "Tl 6p": 2, "Sn 5p": 1, "Te 5s": 1, "the rest": 1}, "shares_within_0.3_eV_of_the_conduction_band_bottom_percent": {"U 5f": 74, "Te 5p": 17, "Tl 6p": 4, "U 6d": 1, "Tl 6s": 1, "Sn 5p": 1, "the rest": 2}, "shares_of_the_highest_filled_state_percent": {"Te 5p": 51, "U 5f": 22, "Sn 5s": 15, "Tl 6s": 9, "Tl 6p": 1, "the rest": 2}, "shares_of_the_lowest_empty_state_percent": {"U 5f": 78, "Te 5p": 14, "Tl 6p": 4, "U 6d": 1, "Sn 5p": 1, "the rest": 2}}, "structure": {"cell": {"a": 7.868, "b": 4.511, "c": 8.253, "beta": 107.68}, "sites": [["Tl", "1a", 0, 0, 0], ["Tl", "1e", 0.5, 0.5, 0], ["U", "1f", 0, 0.5, 0.5], ["Sn", "1g", 0.5, 0, 0.5], ["Te", "2m", 0.2322, 0, 0.7168], ["Te", "2n", 0.2491, 0.5, 0.283]], "relaxed_in": "r²SCAN+rVV10", "starting_structure": "a calculated one from the Alexandria database"}, "ground_state": {"method": "r²SCAN+rVV10", "program": "our DFT code", "energy_above_hull_meV_per_atom": 2, "magnetic_order": "antiferromagnetic"}, "notes_on_the_results": {"notes": ["Part of Tl 6p lies far down, among the s bands, which pull its lower mark down to −11.1 eV, and can pull its centre too, which comes out at −4.00 eV, so neither is given as a value.", "Part of U 6d lies far down, among the s bands, which pull its lower mark down to −10.7 eV, and can pull its centre too, which comes out at −3.41 eV, so neither is given as a value.", "Part of Sn 5p lies far down, among the s bands, which pull its lower mark down to −10.2 eV, and can pull its centre too, which comes out at −3.67 eV, so neither is given as a value.", "Energies are from the valence-band top, and states are counted down to −12 eV, or −17 for Tl 6s, Tl 6p, U 6d, Sn 5s, Sn 5p, Te 5s and Te 5p. A shell may have gaps between its marks, so its centre is a mean and needn't be a level. Weight in a distant band can pull a mark far out, and the centre too.", "The remaining notes are on the crystal's structure and ground state.", "In r²SCAN+rVV10, a gap as narrow as this crystal's is often half the real one, or less."]}, "run_times": {"this_property": ["Our DFT code, r²SCAN+rVV10 single point with density of states, 2 runs (16 atoms, 336-point k-mesh for the density of states, spin-polarised): 2.1 min (84 k-points) and 4.3 min (135 k-points) on 16 vCPUs."]}}